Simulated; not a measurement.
{"defect": "interstitial C", "place": "7.5 Å into the Si₀.₇₅Ge₀.₂₅ from interface 2, strained Si₀.₇₅Ge₀.₂₅(001) under SiO₂", "stack": "SiO₂ on strained Si₀.₇₅Ge₀.₂₅(001)", "series": ["interstitial C in a stack of SiO₂ on strained Si₀.₇₅Ge₀.₂₅(001), by its depth at interface 1, strained Si₀.₇₅Ge₀.₂₅(001) under SiO₂"], "model": "The clean cell has 208 atoms and is 10.9 × 10.9 Å in the plane. It repeats 18 Å of Si₀.₇₅Ge₀.₂₅ and 12 Å of amorphous SiO₂, with no vacuum. In the plane the Si₀.₇₅Ge₀.₂₅ has r²SCAN's lattice constant of Si (a = 5.444 Å). The alloy is ordered, but its atoms that bond to the film's anions are all Si, and so are those that bear H. Its band edges are those of a 16-atom cell of another order, which in r²SCAN lay within 0.06 eV (about 10% of the gap) of the mean of six random 64-atom ones. The film is one small, fully bonded network of about 2.2 g/cm³, which stands in for the glass. The channel's atoms with one, two and three bonds to O number 2, 5 and 2 at interface 1, and 2, 5 and 0 at interface 2. The cell has the bonds of a model of SiO₂ on Si(001). That is one of 48 networks that were annealed by switching bonds under a model of springs, with six H atoms on chosen sorts of site. The learned potential PET-MAD relaxed the lowest, and r²SCAN chose among eight for a low energy, a clean gap, a small field in the channel and a usual density. The cell was aged until 47 anneals and pushes with PET-MAD proposed nothing that r²SCAN put 0.01 eV lower. r²SCAN then relaxed its atoms and its period. A real interface has many local structures, and this is only one. The disorder of so small a cell leaves a built-in field of about 0.5 V/nm in the film, in HSE06, which shifts its levels with depth. The alloy's order has two planes of pure Si and two of half Ge in turn, which a trend with depth will follow. The three planes beside interface 2 have no Ge.", "method": "Plane-wave PAW DFT in our DFT code, with waves that fade out about a cutoff of 510 eV and end at 561, the one k-point (¼, ¼, ¼) and 0.01 eV of Gaussian smearing. The meta-GGA r²SCAN and the screened hybrid HSE06 each relaxed all the atoms, at a fixed lattice. The learned potential PET-MAD, which knows no charge, relaxed 70 starts near this site and proposed 25 forms. Rough neutral single points, and then the relaxed states' orbitals, suggested which charges could be stable with the Fermi level between about -0.2 and 1.2 eV on HSE06's scale below. No charge past ±4 was tried, nor past ±2 in a cell that differs from the clean one only by an O atom or an added H. r²SCAN relaxed the likeliest forms, and some that were built by rule, with the charge +3, +2, +1, 0, −1 or −2. In each charge that it held, it also relaxed any new form among the lowest two that another learned potential found from those forms and 32 or more distortions. That search had two rounds, whose starts and forms are counted together, repeats included. The second had more and other distortions, and handed up to twice as many forms to r²SCAN. HSE06 relaxed the lowest of them and further starts, with the charge +2, +1, 0, −1 or −2. Each charge's lowest state was then solved again, in every functional, with a free spin and a search for lower electronic states. A charge counts only if it stays at the defect. Its periodic images are removed by this study's own solution of Komsa and Pasquarello's model, with a Gaussian charge and a fitted dipole between layers of calculated permittivity, lined up at the far atoms. As a check, HSE06 relaxed each state again in a cell of twice the area, without that search. A layer's band edges are calculated apart, in the same functional on a k-mesh, and lined up by the potential at its inner atoms. They are the bulk material's, and lack a thin layer's confinement, though a monolayer's are those of the lone sheet. A crystal's have r²SCAN's shift from spin–orbit coupling, which nothing else has, and a glass's lie in the tails of its bands. No energy has vibrations or temperature.", "known_errors": "Against 10 measured levels of dangling bonds at Si and SiC under SiO₂, HSE06 was 0.58 eV off on average (28% of the gap). That failed our check, as it did no better between like cases than predicting no change. On Si its +1/0 levels were on average 0.31 eV too low (28%), and its 0/−1 levels 0.13 eV too high (12%). On SiC those of a C adatom over a second-layer C, which may not be the measured centre, were 2.01 eV too high (62%). Against 46 measured levels of main-group defects in bulk crystals, placed in the middle of such stacks' channels, HSE06 gave a value for 43, and was 0.13 eV off on average (7% of the gap). That missed our marks, but beat predicting no change between like cases. Against 24 measured levels of transition metals placed likewise, HSE06 was 0.18 eV off on average (13% of the gap). That passed our check. Against 9 measured levels in insulators, which are less surely assigned, HSE06 gave a value for 7, and was 0.54 eV off on average (8% of the insulator's calculated gap), mostly too low. That missed our marks, but beat predicting no change between like cases. Against 36 measured valence offsets at insulators, HSE06 was 0.73 eV off on average (36% of their size), mostly too low. That missed our marks, but beat predicting no change between like cases. HSE06's isotropic hyperfine couplings were a median of 22% from 9 measured ones. That missed our marks, but beat predicting no change between like cases. A 4×4 k-mesh moved r²SCAN's formation energies of seven defects by up to 0.03 eV (about 1%) in a stack on Si that is 12 Å wide, and a Si vacancy's by 0.18 eV (about 5%) in one of 11 Å. The search for forms had one round unless the method says two, and it can miss a lower one, above all in a glass. After one round, a harder search put some charge over 0.1 eV lower in r²SCAN in 18 of 70 random defects, by 0.55 eV on average (19% of those formation energies) and up to 1.3. After two, a third round did so in 8 of 50 others, by 0.47 eV on average (23% of those formation energies) and up to 1.0. A state with fewer than two unpaired electrons had our DFT code's light search for lower electronic states, and its standard one lowered none of 180 such states. In 139 defects, VASP's r²SCAN levels on the same structures differed by 0.02 eV on average (0.8% of the first layer's HSE06 gap).", "notes": ["In HSE06's charge −2 the defect's rebonding has left Ge71 short of a bond, about 5 Å away and 6.4 Å into the Si₀.₇₅Ge₀.₂₅ from interface 1, strained Si₀.₇₅Ge₀.₂₅(001) under SiO₂. A carrier on such an atom counts as staying at the defect, but the place given and the model of the images don't follow it there. ", "A cell of twice the area moves HSE06's energy of charge −2 by +0.34 eV, so the values aren't converged to better than that.", "At a level outside the gap of Si₀.₇₅Ge₀.₂₅, one of the two charges would in time give its carrier to those bands. It stays at the defect here, since this thin cell's gap is wider or its own atoms hold it."], "conventions": "Edges, levels and orbitals count from each functional's own valence edge of Si₀.₇₅Ge₀.₂₅, where that layer comes nearest to the defect. A formation energy has the Fermi level there, and exchanges atoms with graphite. A solid element has its r²SCAN structure, a dense k-mesh, and no spin unless it's Cr, Mn, Fe, Co or Ni. Atoms keep their numbers in the clean stack. The near atoms' places count from the defect's centre, with z across the layers. Each is at its periodic image nearest that, so a bond may cross the cell's edge. An IAO charge is an atom's charge in our DFT code's intrinsic atomic orbitals. A distortion includes any shift of whole layers against each other, which so small a cell can exaggerate.", "band_edges_eV": {"HSE06": {"Si₀.₇₅Ge₀.₂₅": {"valence": 0.0, "conduction": 0.91}, "amorphous SiO₂": {"valence": -4.42, "conduction": 3.06}}, "HISS": {"Si₀.₇₅Ge₀.₂₅": {"valence": 0.0, "conduction": 1.17}, "amorphous SiO₂": {"valence": -4.93, "conduction": 3.61}}, "TASK": {"Si₀.₇₅Ge₀.₂₅": {"valence": 0.0, "conduction": 0.84}, "amorphous SiO₂": {"valence": -4.17, "conduction": 4.33}}, "r²SCAN": {"Si₀.₇₅Ge₀.₂₅": {"valence": 0.0, "conduction": 0.57}, "amorphous SiO₂": {"valence": -3.8, "conduction": 2.57}}, "G₀W₀ from HSE06, in the bulk crystal, on HSE06's scale, with no like correction to the defect's levels": {"known_error": "G₀W₀'s edges aren't shown to be better than the hybrids'. It has no vertex terms or vibrations, its gap of Si is 1.41 eV, or 26% over the 1.12 measured at room temperature, and a start from r²SCAN made seven crystals' gaps 6 to 15% narrower.", "Si₀.₇₅Ge₀.₂₅": {"valence": -0.55, "conduction": 0.63}}}, "lowest held charges as the Fermi level rises through the gap of Si₀.₇₅Ge₀.₂₅": {"HSE06": ["+1", "0"], "HISS": ["+1", "0"], "TASK": ["0", "−1"], "r²SCAN": ["0"]}, "charge_transition_levels": [{"charges": "+1/0", "eV": {"HSE06": 0.02, "HISS": 0.19, "TASK": -0.22, "r²SCAN": -0.13}, "against Si₀.₇₅Ge₀.₂₅": {"in the gap": ["HSE06", "HISS"], "under the valence edge": ["TASK", "r²SCAN"]}, "in_HSE06": {"both_charges_can_be_the_lowest": true, "mass_weighted_distortion_angstrom_root_u": 1.5, "from the edges of Si₀.₇₅Ge₀.₂₅, eV": {"over_valence": 0.02, "under_conduction": 0.89}, "from the edges of amorphous SiO₂, eV": {"over_valence": 4.44, "under_conduction": 3.04}, "at the fixed atoms of charge +1": {"vertical_level_eV": 0.15, "relaxation_energy_eV": 0.13}, "at the fixed atoms of charge 0": {"vertical_level_eV": -0.1, "relaxation_energy_eV": 0.12}, "eV in a cell of twice the area": 0.01}}, {"charges": "0/−1", "eV": {"HSE06": 0.94, "HISS": 1.18, "TASK": 0.81, "r²SCAN": 0.67}, "against Si₀.₇₅Ge₀.₂₅": {"over the conduction edge": ["HSE06", "HISS", "r²SCAN"], "in the gap": ["TASK"]}, "in_HSE06": {"both_charges_can_be_the_lowest": true, "mass_weighted_distortion_angstrom_root_u": 2.3, "from the edges of Si₀.₇₅Ge₀.₂₅, eV": {"over_valence": 0.94, "under_conduction": -0.03}, "from the edges of amorphous SiO₂, eV": {"over_valence": 5.36, "under_conduction": 2.11}, "at the fixed atoms of charge 0": {"vertical_level_eV": 1.05, "relaxation_energy_eV": 0.11}, "at the fixed atoms of charge −1": {"vertical_level_eV": 0.71, "relaxation_energy_eV": 0.23}, "eV in a cell of twice the area": 0.95}}, {"charges": "−1/−2", "eV": {"HSE06": 1.25, "HISS": 1.7, "TASK": 1.3, "r²SCAN": 1.08}, "against Si₀.₇₅Ge₀.₂₅": {"over the conduction edge": ["HSE06", "HISS", "TASK", "r²SCAN"]}, "in_HSE06": {"both_charges_can_be_the_lowest": true, "mass_weighted_distortion_angstrom_root_u": 12.7, "note": "The two charges differ in their bonds, so the distortion and any relaxation energy include that rebonding, which may have a barrier.", "from the edges of Si₀.₇₅Ge₀.₂₅, eV": {"over_valence": 1.25, "under_conduction": -0.34}, "from the edges of amorphous SiO₂, eV": {"over_valence": 5.66, "under_conduction": 1.81}, "at the fixed atoms of charge −2": {"vertical_level_eV": 0.6, "relaxation_energy_eV": 0.65}, "eV in a cell of twice the area": 1.6}}], "U = E(q+1) + E(q−1) − 2E(q), in eV, by q": {"0": {"HSE06": 0.92, "HISS": 0.99, "TASK": 1.03, "r²SCAN": 0.8}, "−1": {"HSE06": 0.31, "HISS": 0.52, "TASK": 0.5, "r²SCAN": 0.41}}, "charge_states": [{"charge": "+1", "formation_energy_eV": {"HSE06": 3.43, "HISS": 3.41, "r²SCAN": 3.42}, "in_HSE06": {"net_spin_moment_mu_B": 1, "atoms": [{"atom": "C209", "bonds_angstrom": {"Si43": 1.766, "Si40": 1.837, "Si56": 1.839}, "bond_angles_degrees": [104.1, 111.9, 144.0], "iao_charge": -0.87}, {"atom": "Si40", "bonds_angstrom": {"C209": 1.837, "Si46": 2.338, "Si32": 2.344, "Ge25": 2.455}, "bond_angles_degrees": [103.4, 103.8, 105.3, 106.4, 118.8, 120.0], "iao_charge": 0.35, "iao_charge_in_the_clean_stack": 0.02}, {"atom": "Si43", "bonds_angstrom": {"C209": 1.766, "Si51": 2.285, "Ge35": 2.335}, "bond_angles_degrees": [112.1, 114.1, 133.1], "iao_charge": 0.57, "iao_charge_in_the_clean_stack": 0.02}, {"atom": "Si56", "bonds_angstrom": {"C209": 1.839, "Si64": 2.329, "Si48": 2.33, "Ge59": 2.456}, "bond_angles_degrees": [101.2, 103.2, 105.9, 106.7, 117.1, 123.5], "iao_charge": 0.34, "iao_charge_in_the_clean_stack": 0.02}], "new_bonds_angstrom": {"Si40–C209": 1.84, "Si43–C209": 1.77, "Si56–C209": 1.84}, "broken_bonds_angstrom": {"Si40–Si43": 2.84, "Si43–Si56": 2.99}, "largest_move_of_a_host_atom_angstrom": {"within 5 Å": 0.72, "beyond": 0.15}, "hirshfeld_spins": {"C209": 0.43}, "hyperfine_couplings_MHz": [{"atom": "C209", "isotope": "C-13", "isotropic": 57.3, "principal_values": [7.2, 7.3, 157.4]}, {"atom": "Si43", "isotope": "Si-29", "isotropic": 39.7, "principal_values": [37.0, 39.6, 42.6]}, {"atom": "Si51", "isotope": "Si-29", "isotropic": -22.9, "principal_values": [-38.0, -15.6, -15.0]}, {"atom": "Si40", "isotope": "Si-29", "isotropic": 34.2, "principal_values": [32.9, 34.3, 35.3]}], "localised_orbitals": [{"eV": 0.21, "spin": "down", "filling": 0.0, "share_on_the_near_atoms": 0.71, "largest_shares": {"C209": 0.35}}, {"eV": 0.59, "spin": "up", "filling": 0.0, "share_on_the_near_atoms": 0.59, "largest_shares": {"Si43": 0.34}}, {"eV": 0.61, "spin": "down", "filling": 0.0, "share_on_the_near_atoms": 0.6, "largest_shares": {"Si43": 0.32}}], "included_correction_for_periodic_images_eV": 0.04, "near_atoms_angstrom": {"C209": [0.04, -0.01, 0.01], "Si43": [1.8, 0.13, -0.05], "Si40": [-0.56, 1.22, -1.21], "Si56": [-0.5, -1.22, 1.29], "Si48": [-1.69, -2.75, -0.01], "Si64": [-1.72, 0.08, 2.78], "Si46": [-1.69, 2.8, 0.08], "Si32": [-1.71, 0.01, -2.86], "Si51": [2.68, 1.54, 1.52], "Ge35": [2.75, -1.4, -1.54], "Ge39": [-3.02, -1.32, -1.39], "Si55": [-3.06, 1.45, 1.42], "Ge25": [1.09, 2.5, -2.5], "Ge59": [1.06, -2.56, 2.63], "Ge27": [1.11, -2.72, -2.74], "Ge57": [1.07, 2.75, 2.8], "Si38": [-0.25, -4.07, -1.31]}}, "change of HSE06's formation energy in a cell of twice the area, eV": 0.0, "higher_forms_without_the_electronic_search": {"r²SCAN": [{"eV_higher": 0.22, "net_spin_moment_mu_B": 1, "new_bonds_angstrom": {"Si46–C209": 1.85, "Si55–C209": 1.76, "Si64–C209": 1.84}, "broken_bonds_angstrom": {"Si46–Si55": 2.85, "Si55–Si64": 2.99}}, {"eV_higher": 0.3, "net_spin_moment_mu_B": 1, "new_bonds_angstrom": {"Si43–C209": 1.76, "Si51–C209": 1.84, "Si56–C209": 1.85}, "broken_bonds_angstrom": {"Si43–Si51": 3.0, "Si43–Si56": 2.84}}, {"eV_higher": 0.36, "net_spin_moment_mu_B": 1, "new_bonds_angstrom": {"Si55–C209": 1.83, "Si64–C209": 1.76, "Si72–C209": 1.85}, "broken_bonds_angstrom": {"Si55–Si64": 3.05, "Si64–Si72": 2.74}}, {"eV_higher": 0.49, "net_spin_moment_mu_B": 1, "new_bonds_angstrom": {"Ge57–C209": 1.93, "Si64–C209": 1.84, "Si72–C209": 1.76}, "broken_bonds_angstrom": {"Ge57–Si72": 3.22, "Si64–Si72": 2.69}}, {"eV_higher": 0.62, "net_spin_moment_mu_B": 1, "new_bonds_angstrom": {"Si43–C209": 1.84, "Si56–C209": 1.76, "Ge59–C209": 1.94}, "broken_bonds_angstrom": {"Si43–Si56": 2.81, "Si56–Ge59": 3.05}}, {"eV_higher": 0.98, "net_spin_moment_mu_B": 1, "new_bonds_angstrom": {"Si43–C209": 1.94, "Si48–C209": 2.01, "Si56–C209": 1.84, "Si64–C209": 1.97}, "broken_bonds_angstrom": {"Si43–Si56": 3.48}}, {"eV_higher": 1.24, "net_spin_moment_mu_B": 1, "new_bonds_angstrom": {"Si46–C209": 1.74, "Si55–C209": 1.74}, "broken_bonds_angstrom": {"Si46–Si55": 3.48}}, {"eV_higher": 1.31, "net_spin_moment_mu_B": 1, "new_bonds_angstrom": {"Si55–C209": 1.98, "Si56–C209": 1.98, "Si64–C209": 1.83, "Si72–C209": 1.93}, "broken_bonds_angstrom": {"Si64–Si72": 3.35}}]}}, {"charge": "0", "formation_energy_eV": {"HSE06": 3.45, "HISS": 3.6, "r²SCAN": 3.28}, "in_HSE06": {"net_spin_moment_mu_B": 0, "atoms": [{"atom": "C209", "bonds_angstrom": {"Si43": 1.729, "Si40": 1.79, "Si56": 1.806}, "bond_angles_degrees": [106.0, 108.5, 145.4], "iao_charge": -1.15}, {"atom": "Si40", "bonds_angstrom": {"C209": 1.79, "Si32": 2.328, "Si46": 2.329, "Ge25": 2.45}, "bond_angles_degrees": [102.7, 103.6, 103.7, 108.0, 119.4, 120.5], "iao_charge": 0.42, "iao_charge_in_the_clean_stack": 0.02}, {"atom": "Si43", "bonds_angstrom": {"C209": 1.729, "Si51": 2.279, "Ge35": 2.335}, "bond_angles_degrees": [113.9, 117.5, 128.4], "iao_charge": 0.63, "iao_charge_in_the_clean_stack": 0.02}, {"atom": "Si56", "bonds_angstrom": {"C209": 1.806, "Si64": 2.312, "Si48": 2.319, "Ge59": 2.467}, "bond_angles_degrees": [102.0, 103.8, 104.9, 105.7, 117.3, 124.1], "iao_charge": 0.39, "iao_charge_in_the_clean_stack": 0.02}], "new_bonds_angstrom": {"Si40–C209": 1.79, "Si43–C209": 1.73, "Si56–C209": 1.81}, "broken_bonds_angstrom": {"Si40–Si43": 2.81, "Si43–Si56": 2.87}, "largest_move_of_a_host_atom_angstrom": {"within 5 Å": 0.64, "beyond": 0.15}, "localised_orbitals": [{"eV": -0.13, "spin": "both", "filling": 1.0, "share_on_the_near_atoms": 0.65, "largest_shares": {"C209": 0.29}}], "included_correction_for_periodic_images_eV": 0.0, "near_atoms_angstrom": {"C209": [0.0, 0.0, 0.0], "Si43": [1.73, 0.09, 0.01], "Si40": [-0.56, 1.19, -1.22], "Si56": [-0.51, -1.18, 1.26], "Si48": [-1.68, -2.75, 0.01], "Si46": [-1.68, 2.79, 0.05], "Si64": [-1.72, 0.06, 2.79], "Si32": [-1.71, 0.03, -2.88], "Ge35": [2.76, -1.35, -1.51], "Si51": [2.7, 1.48, 1.53], "Ge39": [-3.0, -1.32, -1.38], "Si55": [-3.03, 1.45, 1.42], "Ge25": [1.07, 2.5, -2.5], "Ge59": [1.05, -2.54, 2.6], "Ge27": [1.12, -2.69, -2.71], "Ge57": [1.08, 2.71, 2.78], "Si38": [-0.24, -4.06, -1.3]}}, "change of HSE06's formation energy in a cell of twice the area, eV": -0.01, "higher_forms_without_the_electronic_search": {"r²SCAN": [{"eV_higher": 0.09, "net_spin_moment_mu_B": 0, "new_bonds_angstrom": {"Si40–C209": 1.8, "Si46–C209": 1.73, "Si55–C209": 1.82}, "broken_bonds_angstrom": {"Si40–Si46": 2.91, "Si46–Si55": 2.79}}, {"eV_higher": 0.24, "net_spin_moment_mu_B": 0, "new_bonds_angstrom": {"Si46–C209": 1.82, "Si55–C209": 1.73, "Si64–C209": 1.8}, "broken_bonds_angstrom": {"Si46–Si55": 2.77, "Si55–Si64": 2.94}}, {"eV_higher": 0.35, "net_spin_moment_mu_B": 0, "new_bonds_angstrom": {"Si46–C209": 1.73, "Si54–C209": 1.82, "Si55–C209": 1.82}, "broken_bonds_angstrom": {"Si46–Si54": 2.92, "Si46–Si55": 2.81}}, {"eV_higher": 0.42, "net_spin_moment_mu_B": 0, "new_bonds_angstrom": {"Si55–C209": 1.79, "Si64–C209": 1.73, "Si72–C209": 1.82}, "broken_bonds_angstrom": {"Si55–Si64": 2.96, "Si64–Si72": 2.69}}, {"eV_higher": 0.71, "net_spin_moment_mu_B": 0, "new_bonds_angstrom": {"Ge57–C209": 1.91, "Si64–C209": 1.8, "Si72–C209": 1.73}, "broken_bonds_angstrom": {"Ge57–Si72": 3.15, "Si64–Si72": 2.64}}, {"eV_higher": 0.8, "net_spin_moment_mu_B": 0, "new_bonds_angstrom": {"Si43–C209": 1.8, "Si56–C209": 1.73, "Ge59–C209": 1.9}, "broken_bonds_angstrom": {"Si43–Si56": 2.7, "Si56–Ge59": 3.01}}, {"eV_higher": 0.93, "net_spin_moment_mu_B": 0, "new_bonds_angstrom": {"Si43–C209": 1.93, "Si48–C209": 1.98, "Si56–C209": 1.87, "Si64–C209": 1.97}, "broken_bonds_angstrom": {"Si43–Si56": 3.51}}, {"eV_higher": 1.11, "net_spin_moment_mu_B": 0, "new_bonds_angstrom": {"Si55–C209": 1.97, "Si56–C209": 1.97, "Si64–C209": 1.87, "Si72–C209": 1.93}, "broken_bonds_angstrom": {"Si64–Si72": 3.42}}]}}, {"charge": "−1", "formation_energy_eV": {"HSE06": 4.39, "HISS": 4.77, "r²SCAN": 3.96}, "in_HSE06": {"net_spin_moment_mu_B": 1, "atoms": [{"atom": "C209", "bonds_angstrom": {"Si43": 1.765, "Si40": 1.776, "Si56": 1.794}, "bond_angles_degrees": [98.2, 117.5, 144.2], "iao_charge": -1.15}, {"atom": "Si43", "bonds_angstrom": {"C209": 1.765, "Si51": 2.277, "Ge35": 2.322}, "bond_angles_degrees": [112.4, 113.5, 126.6], "iao_charge": 0.34, "iao_charge_in_the_clean_stack": 0.02}, {"atom": "Si40", "bonds_angstrom": {"C209": 1.776, "Si46": 2.322, "Si32": 2.338, "Ge25": 2.423}, "bond_angles_degrees": [102.1, 103.4, 104.2, 108.2, 117.3, 122.6], "iao_charge": 0.42, "iao_charge_in_the_clean_stack": 0.02}, {"atom": "Si56", "bonds_angstrom": {"C209": 1.794, "Si48": 2.309, "Si64": 2.311, "Ge59": 2.461}, "bond_angles_degrees": [103.6, 104.5, 104.9, 105.4, 117.7, 121.7], "iao_charge": 0.42, "iao_charge_in_the_clean_stack": 0.02}], "new_bonds_angstrom": {"Si40–C209": 1.78, "Si43–C209": 1.76, "Si56–C209": 1.79}, "broken_bonds_angstrom": {"Si40–Si43": 3.03, "Si43–Si56": 2.69}, "largest_move_of_a_host_atom_angstrom": {"within 5 Å": 0.74, "beyond": 0.14}, "hirshfeld_spins": {"Si43": 0.35}, "hyperfine_couplings_MHz": [{"atom": "Si43", "isotope": "Si-29", "isotropic": -174.7, "principal_values": [-273.0, -126.1, -125.2]}, {"atom": "Si70", "isotope": "Si-29", "isotropic": -88.2, "principal_values": [-99.8, -82.8, -81.9]}, {"atom": "Ge59", "isotope": "Ge-73", "isotropic": -40.5, "principal_values": [-42.8, -40.7, -37.9]}, {"atom": "Si51", "isotope": "Si-29", "isotropic": -23.1, "principal_values": [-27.8, -21.3, -20.1]}], "localised_orbitals": [{"eV": 0.29, "spin": "up", "filling": 1.0, "share_on_the_near_atoms": 0.69, "largest_shares": {"C209": 0.31, "Si43": 0.05}}, {"eV": 0.34, "spin": "down", "filling": 1.0, "share_on_the_near_atoms": 0.7, "largest_shares": {"C209": 0.33}}, {"eV": 0.73, "spin": "up", "filling": 1.0, "share_on_the_near_atoms": 0.61, "largest_shares": {"Si43": 0.3, "Si51": 0.05, "Ge59": 0.05, "C209": 0.05}}], "included_correction_for_periodic_images_eV": 0.05, "near_atoms_angstrom": {"C209": [0.02, 0.04, 0.03], "Si40": [-0.51, 1.21, -1.19], "Si56": [-0.54, -1.17, 1.23], "Si43": [1.76, -0.19, 0.25], "Si48": [-1.69, -2.76, 0.0], "Si46": [-1.67, 2.79, 0.04], "Si64": [-1.74, 0.06, 2.78], "Si32": [-1.69, 0.05, -2.84], "Si51": [2.7, 1.47, 1.49], "Ge35": [2.76, -1.36, -1.49], "Ge39": [-3.0, -1.32, -1.38], "Si55": [-3.04, 1.46, 1.42], "Ge25": [1.05, 2.52, -2.5], "Ge59": [1.03, -2.51, 2.57], "Ge27": [1.13, -2.69, -2.7], "Ge57": [1.09, 2.7, 2.75], "Si38": [-0.24, -4.06, -1.31]}}, "change of HSE06's formation energy in a cell of twice the area, eV": 0.0, "higher_forms_without_the_electronic_search": {"HSE06": [{"eV_higher": 0.12, "net_spin_moment_mu_B": 1, "new_bonds_angstrom": {"Si55–C209": 1.79, "Si56–C209": 1.8, "Si64–C209": 1.77}, "broken_bonds_angstrom": {"Si55–Si64": 3.07}}], "r²SCAN": [{"eV_higher": 0.05, "net_spin_moment_mu_B": 1, "new_bonds_angstrom": {"Si40–C209": 1.79, "Si46–C209": 1.77, "Si55–C209": 1.8}, "broken_bonds_angstrom": {"Si40–Si46": 2.7, "Si46–Si55": 3.04}}, {"eV_higher": 0.19, "net_spin_moment_mu_B": 1, "new_bonds_angstrom": {"Si46–C209": 1.8, "Si55–C209": 1.77, "Si64–C209": 1.78}, "broken_bonds_angstrom": {"Si55–Si64": 3.08}}, {"eV_higher": 0.31, "net_spin_moment_mu_B": 1, "new_bonds_angstrom": {"Si43–C209": 1.8, "Si56–C209": 1.76, "Si64–C209": 1.78}, "broken_bonds_angstrom": {"Si56–Si64": 3.07}}, {"eV_higher": 0.57, "net_spin_moment_mu_B": 1, "new_bonds_angstrom": {"Ge57–C209": 1.9, "Si64–C209": 1.79, "Si72–C209": 1.76}, "broken_bonds_angstrom": {"Ge57–Si72": 3.17, "Si64–Si72": 2.68}}, {"eV_higher": 0.68, "net_spin_moment_mu_B": 1, "new_bonds_angstrom": {"Si43–C209": 1.79, "Si56–C209": 1.76, "Ge59–C209": 1.88}, "broken_bonds_angstrom": {"Si56–Ge59": 3.12}}, {"eV_higher": 0.75, "net_spin_moment_mu_B": 1, "new_bonds_angstrom": {"Si43–C209": 1.91, "Si48–C209": 1.96, "Si56–C209": 1.89, "Si64–C209": 1.95}, "broken_bonds_angstrom": {"Si43–Si56": 3.46}}, {"eV_higher": 1.09, "net_spin_moment_mu_B": 1, "new_bonds_angstrom": {"Si55–C209": 1.96, "Si56–C209": 1.95, "Si64–C209": 1.89, "Si72–C209": 1.9}, "broken_bonds_angstrom": {"Si64–Si72": 3.36}}]}}, {"charge": "−2", "formation_energy_eV": {"HSE06": 5.64, "HISS": 6.47, "r²SCAN": 5.03}, "in_HSE06": {"net_spin_moment_mu_B": 0, "atoms": [{"atom": "C209", "bonds_angstrom": {"Si40": 1.772, "Si46": 1.799, "Si64": 1.86}, "bond_angles_degrees": [103.0, 122.9, 133.8], "iao_charge": -1.08}, {"atom": "Si40", "bonds_angstrom": {"C209": 1.772, "Si43": 2.275, "Si32": 2.352, "Ge25": 2.375}, "bond_angles_degrees": [87.7, 104.7, 110.3, 111.9, 121.0, 121.9], "iao_charge": 0.35, "iao_charge_in_the_clean_stack": 0.02}, {"atom": "Si46", "bonds_angstrom": {"C209": 1.799, "Si55": 2.317, "Si54": 2.331, "Ge37": 2.345}, "bond_angles_degrees": [82.0, 99.5, 112.6, 112.7, 120.1, 127.3], "iao_charge": 0.31, "iao_charge_in_the_clean_stack": 0.03}, {"atom": "Si64", "bonds_angstrom": {"C209": 1.86, "Si55": 2.307, "Si56": 2.312, "Si72": 2.406}, "bond_angles_degrees": [81.0, 97.6, 106.8, 107.4, 125.5, 138.4], "iao_charge": 0.34, "iao_charge_in_the_clean_stack": 0.02}, {"atom": "Ge71", "bonds_angstrom": {"Si79": 2.431, "Si80": 2.438, "Ge63": 2.483}, "bond_angles_degrees": [96.9, 98.8, 101.1], "iao_charge": -0.26, "iao_charge_in_the_clean_stack": -0.07}], "new_bonds_angstrom": {"Si40–C209": 1.77, "Si46–C209": 1.8, "Si64–C209": 1.86}, "broken_bonds_angstrom": {"Si40–Si46": 3.14, "Si64–Ge71": 3.1}, "largest_move_of_a_host_atom_angstrom": {"within 5 Å": 1.13, "beyond": 0.2}, "localised_orbitals": [{"eV": 0.55, "spin": "both", "filling": 1.0, "share_on_the_near_atoms": 0.65, "largest_shares": {"C209": 0.28, "Si72": 0.06, "Si46": 0.04, "Si55": 0.04}}], "included_correction_for_periodic_images_eV": 0.07, "near_atoms_angstrom": {"Si43": [1.36, -0.19, -0.04], "Si40": [-0.09, 1.02, -1.3], "C209": [-0.91, 1.48, 0.2], "Si56": [-0.17, -1.39, 1.29], "Si64": [-1.23, 0.6, 1.81], "Si51": [2.43, 1.38, 1.37], "Si48": [-1.59, -2.71, 0.01], "Si32": [-1.55, 0.0, -2.83], "Ge35": [2.74, -1.45, -1.43], "Ge39": [-2.93, -1.23, -1.32], "Si46": [-1.86, 2.99, 0.37], "Ge25": [1.09, 2.63, -2.59], "Si55": [-3.3, 1.58, 1.51], "Ge59": [1.06, -2.72, 2.81], "Ge27": [1.17, -2.75, -2.74], "Ge57": [1.07, 2.78, 2.8], "Si72": [-0.43, 1.3, 3.96], "Si38": [-0.24, -4.07, -1.34], "Si54": [-0.32, 4.29, 1.53], "Ge71": [-2.68, -1.0, 4.03], "Ge37": [-2.95, 4.18, -1.34], "Ge63": [-4.24, -2.54, 2.87], "Si80": [-1.68, -2.58, 5.59], "Si79": [-4.33, 0.08, 5.45]}}, "change of HSE06's formation energy in a cell of twice the area, eV": 0.34, "higher_forms_without_the_electronic_search": {"HSE06": [{"eV_higher": 0.1, "net_spin_moment_mu_B": 0, "new_bonds_angstrom": {"Si40–C209": 1.77, "Si43–C209": 1.8, "Si56–C209": 1.79}, "broken_bonds_angstrom": {"Si40–Si43": 3.17}}], "r²SCAN": [{"eV_higher": 0.05, "net_spin_moment_mu_B": 0, "new_bonds_angstrom": {"Si40–C209": 1.79, "Si46–C209": 1.79, "Si55–C209": 1.79}, "broken_bonds_angstrom": {"Si46–Si55": 3.18}}, {"eV_higher": 0.09, "net_spin_moment_mu_B": 0, "new_bonds_angstrom": {"Si46–Si47": 2.56, "Si46–C209": 1.8, "Si54–C209": 1.8, "Si55–C209": 1.8}, "broken_bonds_angstrom": {"Si46–Si54": 3.19, "Si47–Si52": 2.82}}, {"eV_higher": 0.17, "net_spin_moment_mu_B": 0, "new_bonds_angstrom": {"Si46–C209": 1.83, "Si55–C209": 1.78, "Si64–C209": 1.76}, "broken_bonds_angstrom": {"Si55–Si64": 3.18}}, {"eV_higher": 0.21, "net_spin_moment_mu_B": 0, "new_bonds_angstrom": {"Si46–C209": 1.79, "Si55–C209": 1.79, "Si64–C209": 1.79}, "broken_bonds_angstrom": {"Si46–Si55": 3.19}}, {"eV_higher": 0.26, "net_spin_moment_mu_B": 0, "new_bonds_angstrom": {"Si40–C209": 1.79, "Si46–C209": 1.79, "Si56–C209": 1.88}, "broken_bonds_angstrom": {"Si40–Si46": 3.13, "Si56–Ge59": 3.07}}, {"eV_higher": 0.33, "net_spin_moment_mu_B": 0, "new_bonds_angstrom": {"Si55–C209": 1.78, "Si64–C209": 1.8, "Si72–C209": 1.79}, "broken_bonds_angstrom": {"Si64–Si72": 3.15}}, {"eV_higher": 0.37, "net_spin_moment_mu_B": 0, "new_bonds_angstrom": {"Ge57–C209": 1.89, "Si64–C209": 1.79, "Ge71–Si72": 2.59, "Si72–C209": 1.78}, "broken_bonds_angstrom": {"Ge57–Si72": 3.23, "Si64–Si72": 2.68}}, {"eV_higher": 0.43, "net_spin_moment_mu_B": 0, "new_bonds_angstrom": {"Si40–Si56": 2.63, "Si43–C209": 1.79, "Si56–C209": 1.79, "Ge59–C209": 1.87}, "broken_bonds_angstrom": {"Si56–Ge59": 3.23}}, {"eV_higher": 0.58, "net_spin_moment_mu_B": 0, "new_bonds_angstrom": {"Si43–C209": 1.89, "Si48–C209": 1.95, "Si56–C209": 1.91, "Si64–C209": 1.94}, "broken_bonds_angstrom": {"Si43–Si56": 3.45}}]}}], "HSE06's levels beyond that range, without the electronic search, eV": {"+2/+1": -0.69}, "charges_tried_and_not_held": {"r²SCAN": {"+3": "a hole lay in the stack's own filled states, wholly or in part"}}, "agreement_of_the_functionals": {"formation_energies_of_one_sign": "4 of 4"}, "run_times": ["r²SCAN relaxation in our DFT code (208 atoms): 37 s on 16 vCPUs (AMD EPYC).", "search of the defect's forms with the learned potential PET-MAD, 2 runs (209 atoms): 282 to 295 s each on 16 vCPUs (AMD EPYC).", "r²SCAN single point with a search for lower states in our DFT code (208 atoms): 97 s on 16 vCPUs (AMD EPYC).", "r²SCAN rough single points on the proposed forms in our DFT code, 7 runs (209 atoms): 23 to 184 s each on 16 vCPUs (AMD EPYC 9755, Intel Xeon 6975P-C, Intel Xeon Platinum 8488C).", "r²SCAN relaxation in our DFT code, 67 runs (208 to 209 atoms): 11 to 26 s each on one H100.", "relaxations with a learned potential, and not DFT, 8 runs (209 atoms): 5 to 11 s each on one shared H100.", "r²SCAN single point with a search for lower states in our DFT code, 6 runs (209 atoms): 11 to 14 s each on one H100.", "HSE06 relaxation in our DFT code (208 atoms): 221 s on 16 vCPUs (AMD EPYC).", "HSE06 single point with a search for lower states in our DFT code, 10 runs (208 to 209 atoms): 31 to 34 s each on one H100.", "HSE06 relaxation in our DFT code, 11 runs (209 to 417 atoms): 15 to 61 s each on one H100.", "HISS single point with a search for lower states in our DFT code, 4 runs (209 atoms): 44 to 45 s each on one H100.", "HISS single point with a search for lower states in our DFT code (208 atoms): 58 s on one H200.", "TASK single point with a search for lower states in our DFT code, 4 runs (209 atoms): 11 to 13 s each on one H100.", "TASK single point with a search for lower states in our DFT code (208 atoms): 91 s on 16 vCPUs (AMD EPYC).", "HSE06 relaxation in our DFT code (416 atoms): 40 s on one H200."]}